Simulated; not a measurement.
{"formula": "Mo2PtC", "space_group": "P-3m1", "property": "optical response and colour of a metal", "method": {"name": "r²SCAN", "program": "dft", "known_error": "In our tests on 21 metals, its reflectance near 633 nm missed the measured one by 4 percentage points in the median, but by 19 to 28 in copper, TiN and AuAl₂, and in an earlier test by 38 in VN."}, "notes": ["The spectrum is that of independent particles, without local fields or spin–orbit coupling. The free electrons' damping isn't calculated, but taken as 0.1 eV. The transitions between bands are smeared by 0.1 eV, and their lifetimes, which would smooth peaks and dips, are left out.", "A reflectance is a flat surface's at normal incidence, and the colour is that of its mirror reflection in daylight. They and ε are means over polarisations. The film is free-standing and has that mean ε, and the sunlight is AM1.5G. The sphere is far smaller than the wavelength, and a value for a range is a mean over photon energy. The dip is the lowest clear local minimum from 390 to 750 nm, and its place is only rough.", "The lowest plasmon is taken as the first energy at which ε₁ rises through zero with an ε₂ under 2, or under 5 if that zero is sharp. The strongest peak of energy loss can lie far higher. Over 8 eV ε₁ often grazes zero, so the plasmon can be many eV wide, and another zero could have counted. Its energy hasn't been tested against measurement."], "values": {"unscreened_plasma_energy_of_free_electrons_eV": 6.09, "least_unscreened_plasma_energy_over_polarisations_eV": 4.38, "polarisation_of_plasmon_and_onset": "across c", "lowest_plasmon_eV": 18.14, "interband_onset_eV": null, "reflectance_percent": {"450 nm": 49, "550 nm": 56, "633 nm": 66, "650 nm": 67}, "permittivity_at_633_nm": {"ε1": -10, "ε2": 25}, "dip_in_reflectance": {"wavelength_nm": 450, "reflectance_percent": 49}, "interband_ε2": {"0.5 eV": 48, "0.75 eV": 44, "1 eV": 39, "1.25 eV": 40, "1.5 eV": 35, "2 eV": 23, "3 eV": 20, "5 eV": 12}, "plasmonic_quality_−ε1/ε2_at_633_nm": 0.4, "colour_CIELAB": {"L*": 80, "a*": 6, "b*": 8, "C*": 10}, "sunlight_absorbed_by_an_opaque_piece_percent": 36, "daylight_through_a_10_nm_film_percent": 23, "width_of_hyperbolic_range_eV": 0.0, "absorption_of_a_small_sphere_in_water_um2_per_um3": {"400 to 700 nm": 12, "700 to 1350 nm": 3.5}, "mean_interband_ε2_from_800_to_2500_nm": 41}, "structure": {"cell": {"a": 2.915, "c": 7.039}, "sites": [["Mo", "2d", "1/3", "2/3", 0.3192], ["Pt", "1a", 0, 0, 0], ["C", "1b", 0, 0, 0.5]], "relaxed_in": "r²SCAN", "starting_structure": "a calculated one from the Alexandria database"}, "ground_state": {"method": "r²SCAN", "program": "dft", "energy_above_hull_meV_per_atom": 109, "magnetic_order": "none"}, "notes_on_the_results": {"notes": ["The free electrons' plasma energy is 6.09 eV (6.8 across c and 4.4 along c). The plasmon is given for light polarised across c, where the crystal conducts best. That polarisation's ε₁ first rises through zero at 2.39 eV, but with an ε₂ of 18 that is too damped to count as a plasmon. The lowest zero that is sharp, or has little loss, is the plasmon at 18.14 eV.", "Up to 8 eV, the mean ε₂ of the transitions between bands has a local peak of 21 at 3.4 eV. For light polarised across c, the ε₂ of the transitions between bands is already over 1 at 0.3 eV, the lowest energy that is looked at, so no onset is given. A clear window, in which it stays under 1 just above the plasmon, is looked for only where the plasmon lies under 5 eV.", "The absorption of a small sphere of it in water has no strong, clear peak between 0.5 and 5 eV, but rises to 45 μm² per μm³ by 5 eV. The sphere's plasmon needs ε₁ near −3.5 and a small ε₂.", "From 3.34 eV to 5.45 eV, ε₁ is negative for one polarisation and positive for another, and that is the widest of several such stretches. But to count as hyperbolic it has to be larger in size than ε₂ in both, and no such range is 0.05 eV wide. Within that stretch it comes nearest at 4.48 eV, where ε is −6.2 + 12i across c and 5.0 + 12i along c."]}, "run_times": {"this_property": ["r²SCAN single point with independent-particle optics (4 atoms, 1,125 k-points, 60 bands, k·p interpolation between the k-points): 29 s on 4 vCPUs (AMD EPYC)."]}}